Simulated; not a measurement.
{"series": "XPS lines: the dangling bond left at site 166 in a stack of Si₃N₄ on the polar faces of Al₀.₂₅Ga₀.₇₅N, and in stacks of the same bonding, by the channel's share of Al", "what_changes": "the channel's share of Al. The atom with the hole differs too, as each member says", "about": "These values are gathered from the members' own records, and the series may have further members that aren't given here. A pair of members is compared in the methods that have both. The methods disagree on it if two put it in opposite orders, each by more than any stated margin, and it's otherwise too close to tell if one is within that margin. Signs are counted likewise. A percentage is null where the mean size is within the margin. Agreement between methods doesn't show that they're right.", "quantities": [{"quantity": "the change that the defect makes in an atom's N 1s binding energy, in eV, with the defect in charge +1", "methods_and_checks": [{"for": ["0%: a dangling bond on Si, backed by three N (built at H166), 4.9 Å into the amorphous Si₃N₄ from interface 2: N252, 1.7 Å from the defect's centre, with bonds to three Si"], "about": "XPS binding energies by ΔSCF in VASP 6.6.1, with plane waves to 420 eV and PAW potentials, in the screened hybrid HSE06, the meta-GGA r²SCAN and the GGA PBEsol, each self-consistent. A binding energy is the total energy with one core electron taken from one atom, less the ground state's, with the atoms held. The valence electrons relax about the hole. The hole is spherical and has no spin, and the other core electrons are frozen, so there are no multiplets, spin–orbit splittings, satellites or widths. The structures were relaxed beforehand in our DFT code's HSE06. The runs have the one k-point (¼, ¼, ¼). The electron leaves the cell, and the hole's periodic images are removed by this study's own solution of Komsa and Pasquarello's model, with the layers' calculated optical permittivities. That leaves a lone hole at its nearest interface, with the thick layer on each side going on for ever, and with any layer of under 8.5 Å between them as it is. No layer has free carriers. The defect has the lowest form that a search found near its site, from starts that were built by rule or proposed by learned potentials. It's named as it was built, and its bonds show what it became. Only a few of the added and near atoms have a hole. Most near ones were picked for a bond to an added atom or for the largest change of their potential in our DFT code, so they aren't typical. Each charge has the spin that a search for lower electronic states found in our DFT code, and keeps it with the hole. Of the charges that stayed at the defect, those given are up to three that HSE06 has lowest as the Fermi level crosses the gap of GaN, with the one at its top, and the neutral one of a bare O vacancy. None under −4 was tried, and those over +4 only for some impurities and added protons. The defect's own images are removed by that model too, with static permittivities, and its cell is lined up with the clean stack at the far atoms. Each binding energy is calculated as a difference from the same line in a gas, and put on an absolute scale by the measured N 1s at 405.56 eV in NH₃ (as given in Huang, J. Chem. Theory Comput., 20, 7990, 2024). A shift uses no measured value. The valence edge of GaN is its bulk's, at the layer's middle in the clean stack, in each functional's own bands, and a crystal's includes spin–orbit coupling. Its distance from this cell's last filled level is our DFT code's, with r²SCAN's for PBEsol. A measurement from the Fermi level is higher by that level's height over the edge. Against measurements, this study's HSE06 values (r²SCAN's at metals) were off on average by 0.32 eV (28.4%) in 55 shifts of atoms at interfaces or defects (with the right sign in 50 of the 51 of 0.3 eV or more), 0.33 eV (12.1%) in 16 shifts between layers (with the right sign in 16 of the 16 of 0.3 eV or more) and 0.42 eV (42% of a typical shift of 1 eV) in 38 lines counted from another element's or from a metal's Fermi level. Our marks are 25% with nine right signs in ten for each of the first two groups, and 0.5 eV for the third. By those, the first misses. Without GeO₂'s values, whose miss led us to change Ge's PAW file, the first group was 0.29 eV (26.6%) off, and the first misses. 49 more measured values have no calculated one. A measured peak's assignment to a bonding is itself often inferred, and some were measured on another shell, as Ga's and Ge's 3d. As a test of the frozen core, HSE06's shifts between gas molecules were set against all-electron ΔSCF in PySCF: N 1s was, on average over 5 shifts, 0.07 eV (2%) off. Each value is one atom's, in one small model, and atoms of one bonding differ by a few tenths of an eV in a glass. The core is frozen but for the hole."}, {"for": ["25%: a dangling bond on Si, backed by three N (built at H166), 4.9 Å into the amorphous Si₃N₄ from interface 2: N252, 1.7 Å from the defect's centre, with bonds to three Si"], "about": "XPS binding energies by ΔSCF in VASP 6.6.1, with plane waves to 420 eV and PAW potentials, in the screened hybrid HSE06, the meta-GGA r²SCAN and the GGA PBEsol, each self-consistent. A binding energy is the total energy with one core electron taken from one atom, less the ground state's, with the atoms held. The valence electrons relax about the hole. The hole is spherical and has no spin, and the other core electrons are frozen, so there are no multiplets, spin–orbit splittings, satellites or widths. The structures were relaxed beforehand in our DFT code's HSE06. The runs have the one k-point (¼, ¼, ¼). The electron leaves the cell, and the hole's periodic images are removed by this study's own solution of Komsa and Pasquarello's model, with the layers' calculated optical permittivities. That leaves a lone hole at its nearest interface, with the thick layer on each side going on for ever, and with any layer of under 8.5 Å between them as it is. No layer has free carriers. The defect has the lowest form that a search found near its site, from starts that were built by rule or proposed by learned potentials. It's named as it was built, and its bonds show what it became. Only a few of the added and near atoms have a hole. Most near ones were picked for a bond to an added atom or for the largest change of their potential in our DFT code, so they aren't typical. Each charge has the spin that a search for lower electronic states found in our DFT code, and keeps it with the hole. Of the charges that stayed at the defect, those given are up to three that HSE06 has lowest as the Fermi level crosses the gap of Al₀.₂₅Ga₀.₇₅N, with the one at its top, and the neutral one of a bare O vacancy. None under −4 was tried, and those over +4 only for some impurities and added protons. The defect's own images are removed by that model too, with static permittivities, and its cell is lined up with the clean stack at the far atoms. Each binding energy is calculated as a difference from the same line in a gas, and put on an absolute scale by the measured N 1s at 405.56 eV in NH₃ (as given in Huang, J. Chem. Theory Comput., 20, 7990, 2024). A shift uses no measured value. The valence edge of Al₀.₂₅Ga₀.₇₅N is its bulk's, at the layer's middle in the clean stack, in each functional's own bands, and a crystal's includes spin–orbit coupling. Its distance from this cell's last filled level is our DFT code's, with r²SCAN's for PBEsol. A measurement from the Fermi level is higher by that level's height over the edge. Against measurements, this study's HSE06 values (r²SCAN's at metals) were off on average by 0.32 eV (28.4%) in 55 shifts of atoms at interfaces or defects (with the right sign in 50 of the 51 of 0.3 eV or more), 0.33 eV (12.1%) in 16 shifts between layers (with the right sign in 16 of the 16 of 0.3 eV or more) and 0.42 eV (42% of a typical shift of 1 eV) in 38 lines counted from another element's or from a metal's Fermi level. Our marks are 25% with nine right signs in ten for each of the first two groups, and 0.5 eV for the third. By those, the first misses. Without GeO₂'s values, whose miss led us to change Ge's PAW file, the first group was 0.29 eV (26.6%) off, and the first misses. 49 more measured values have no calculated one. A measured peak's assignment to a bonding is itself often inferred, and some were measured on another shell, as Ga's and Ge's 3d. As a test of the frozen core, HSE06's shifts between gas molecules were set against all-electron ΔSCF in PySCF: N 1s was, on average over 5 shifts, 0.07 eV (2%) off. Each value is one atom's, in one small model, and atoms of one bonding differ by a few tenths of an eV in a glass. The core is frozen but for the hole."}], "members": [{"member": "0%: a dangling bond on Si, backed by three N (built at H166), 4.9 Å into the amorphous Si₃N₄ from interface 2: N252, 1.7 Å from the defect's centre, with bonds to three Si", "HSE06": 1.22, "r²SCAN": 1.14, "PBEsol": 1.04}, {"member": "25%: a dangling bond on Si, backed by three N (built at H166), 4.9 Å into the amorphous Si₃N₄ from interface 2: N252, 1.7 Å from the defect's centre, with bonds to three Si", "HSE06": 1.22, "r²SCAN": 1.14, "PBEsol": 1.05}], "agreement": {"margin": 0.1, "all methods": {"on_each_member's_sign": {"agree": 2, "disagree": 0}, "on_each_pair's_order": {"agree": 0, "disagree": 0, "too_close_to_tell": 1}}, "r²SCAN against HSE06": {"on_each_member's_sign": {"agree": 2, "disagree": 0}, "on_each_pair's_order": {"agree": 0, "disagree": 0, "too_close_to_tell": 1}, "mean_difference": -0.08, "mean_absolute_difference_as_percent_of_the_mean_size": 6.6, "mean_absolute_difference_in_changes_between_members_as_percent_of_their_mean_size": null}, "PBEsol against HSE06": {"on_each_member's_sign": {"agree": 2, "disagree": 0}, "on_each_pair's_order": {"agree": 0, "disagree": 0, "too_close_to_tell": 1}, "mean_difference": -0.175, "mean_absolute_difference_as_percent_of_the_mean_size": 14.3, "mean_absolute_difference_in_changes_between_members_as_percent_of_their_mean_size": null}}}, {"quantity": "the change that the defect makes in an atom's N 1s binding energy, in eV, with the defect in charge 0", "methods_and_checks": [{"for": ["0%: a dangling bond on Si, backed by three N (built at H166), 5.1 Å into the amorphous Si₃N₄ from interface 2: N252, 1.8 Å from the defect's centre, with bonds to three Si"], "about": "XPS binding energies by ΔSCF in VASP 6.6.1, with plane waves to 420 eV and PAW potentials, in the screened hybrid HSE06, the meta-GGA r²SCAN and the GGA PBEsol, each self-consistent. A binding energy is the total energy with one core electron taken from one atom, less the ground state's, with the atoms held. The valence electrons relax about the hole. The hole is spherical and has no spin, and the other core electrons are frozen, so there are no multiplets, spin–orbit splittings, satellites or widths. The structures were relaxed beforehand in our DFT code's HSE06. The runs have the one k-point (¼, ¼, ¼). The electron leaves the cell, and the hole's periodic images are removed by this study's own solution of Komsa and Pasquarello's model, with the layers' calculated optical permittivities. That leaves a lone hole at its nearest interface, with the thick layer on each side going on for ever, and with any layer of under 8.5 Å between them as it is. No layer has free carriers. The defect has the lowest form that a search found near its site, from starts that were built by rule or proposed by learned potentials. It's named as it was built, and its bonds show what it became. Only a few of the added and near atoms have a hole. Most near ones were picked for a bond to an added atom or for the largest change of their potential in our DFT code, so they aren't typical. Each charge has the spin that a search for lower electronic states found in our DFT code, and keeps it with the hole. Of the charges that stayed at the defect, those given are up to three that HSE06 has lowest as the Fermi level crosses the gap of GaN, with the one at its top, and the neutral one of a bare O vacancy. None under −4 was tried, and those over +4 only for some impurities and added protons. The defect's own images are removed by that model too, with static permittivities, and its cell is lined up with the clean stack at the far atoms. Each binding energy is calculated as a difference from the same line in a gas, and put on an absolute scale by the measured N 1s at 405.56 eV in NH₃ (as given in Huang, J. Chem. Theory Comput., 20, 7990, 2024). A shift uses no measured value. The valence edge of GaN is its bulk's, at the layer's middle in the clean stack, in each functional's own bands, and a crystal's includes spin–orbit coupling. Its distance from this cell's last filled level is our DFT code's, with r²SCAN's for PBEsol. A measurement from the Fermi level is higher by that level's height over the edge. Against measurements, this study's HSE06 values (r²SCAN's at metals) were off on average by 0.32 eV (28.4%) in 55 shifts of atoms at interfaces or defects (with the right sign in 50 of the 51 of 0.3 eV or more), 0.33 eV (12.1%) in 16 shifts between layers (with the right sign in 16 of the 16 of 0.3 eV or more) and 0.42 eV (42% of a typical shift of 1 eV) in 38 lines counted from another element's or from a metal's Fermi level. Our marks are 25% with nine right signs in ten for each of the first two groups, and 0.5 eV for the third. By those, the first misses. Without GeO₂'s values, whose miss led us to change Ge's PAW file, the first group was 0.29 eV (26.6%) off, and the first misses. 49 more measured values have no calculated one. A measured peak's assignment to a bonding is itself often inferred, and some were measured on another shell, as Ga's and Ge's 3d. As a test of the frozen core, HSE06's shifts between gas molecules were set against all-electron ΔSCF in PySCF: N 1s was, on average over 5 shifts, 0.07 eV (2%) off. Each value is one atom's, in one small model, and atoms of one bonding differ by a few tenths of an eV in a glass. The core is frozen but for the hole."}, {"for": ["25%: a dangling bond on Si, backed by three N (built at H166), 5.1 Å into the amorphous Si₃N₄ from interface 2: N252, 1.8 Å from the defect's centre, with bonds to three Si"], "about": "XPS binding energies by ΔSCF in VASP 6.6.1, with plane waves to 420 eV and PAW potentials, in the screened hybrid HSE06, the meta-GGA r²SCAN and the GGA PBEsol, each self-consistent. A binding energy is the total energy with one core electron taken from one atom, less the ground state's, with the atoms held. The valence electrons relax about the hole. The hole is spherical and has no spin, and the other core electrons are frozen, so there are no multiplets, spin–orbit splittings, satellites or widths. The structures were relaxed beforehand in our DFT code's HSE06. The runs have the one k-point (¼, ¼, ¼). The electron leaves the cell, and the hole's periodic images are removed by this study's own solution of Komsa and Pasquarello's model, with the layers' calculated optical permittivities. That leaves a lone hole at its nearest interface, with the thick layer on each side going on for ever, and with any layer of under 8.5 Å between them as it is. No layer has free carriers. The defect has the lowest form that a search found near its site, from starts that were built by rule or proposed by learned potentials. It's named as it was built, and its bonds show what it became. Only a few of the added and near atoms have a hole. Most near ones were picked for a bond to an added atom or for the largest change of their potential in our DFT code, so they aren't typical. Each charge has the spin that a search for lower electronic states found in our DFT code, and keeps it with the hole. Of the charges that stayed at the defect, those given are up to three that HSE06 has lowest as the Fermi level crosses the gap of Al₀.₂₅Ga₀.₇₅N, with the one at its top, and the neutral one of a bare O vacancy. None under −4 was tried, and those over +4 only for some impurities and added protons. The defect's own images are removed by that model too, with static permittivities, and its cell is lined up with the clean stack at the far atoms. Each binding energy is calculated as a difference from the same line in a gas, and put on an absolute scale by the measured N 1s at 405.56 eV in NH₃ (as given in Huang, J. Chem. Theory Comput., 20, 7990, 2024). A shift uses no measured value. The valence edge of Al₀.₂₅Ga₀.₇₅N is its bulk's, at the layer's middle in the clean stack, in each functional's own bands, and a crystal's includes spin–orbit coupling. Its distance from this cell's last filled level is our DFT code's, with r²SCAN's for PBEsol. A measurement from the Fermi level is higher by that level's height over the edge. Against measurements, this study's HSE06 values (r²SCAN's at metals) were off on average by 0.32 eV (28.4%) in 55 shifts of atoms at interfaces or defects (with the right sign in 50 of the 51 of 0.3 eV or more), 0.33 eV (12.1%) in 16 shifts between layers (with the right sign in 16 of the 16 of 0.3 eV or more) and 0.42 eV (42% of a typical shift of 1 eV) in 38 lines counted from another element's or from a metal's Fermi level. Our marks are 25% with nine right signs in ten for each of the first two groups, and 0.5 eV for the third. By those, the first misses. Without GeO₂'s values, whose miss led us to change Ge's PAW file, the first group was 0.29 eV (26.6%) off, and the first misses. 49 more measured values have no calculated one. A measured peak's assignment to a bonding is itself often inferred, and some were measured on another shell, as Ga's and Ge's 3d. As a test of the frozen core, HSE06's shifts between gas molecules were set against all-electron ΔSCF in PySCF: N 1s was, on average over 5 shifts, 0.07 eV (2%) off. Each value is one atom's, in one small model, and atoms of one bonding differ by a few tenths of an eV in a glass. The core is frozen but for the hole."}], "members": [{"member": "0%: a dangling bond on Si, backed by three N (built at H166), 5.1 Å into the amorphous Si₃N₄ from interface 2: N252, 1.8 Å from the defect's centre, with bonds to three Si", "HSE06": -0.05, "r²SCAN": -0.07, "PBEsol": -0.06}, {"member": "25%: a dangling bond on Si, backed by three N (built at H166), 5.1 Å into the amorphous Si₃N₄ from interface 2: N252, 1.8 Å from the defect's centre, with bonds to three Si", "HSE06": -0.05, "r²SCAN": -0.07, "PBEsol": -0.06}], "agreement": {"margin": 0.1, "all methods": {"on_each_member's_sign": {"agree": 0, "disagree": 0, "too_close_to_tell": 2}, "on_each_pair's_order": {"agree": 0, "disagree": 0, "too_close_to_tell": 1}}, "r²SCAN against HSE06": {"on_each_member's_sign": {"agree": 0, "disagree": 0, "too_close_to_tell": 2}, "on_each_pair's_order": {"agree": 0, "disagree": 0, "too_close_to_tell": 1}, "mean_difference": -0.02, "mean_absolute_difference_as_percent_of_the_mean_size": null, "mean_absolute_difference_in_changes_between_members_as_percent_of_their_mean_size": null}, "PBEsol against HSE06": {"on_each_member's_sign": {"agree": 0, "disagree": 0, "too_close_to_tell": 2}, "on_each_pair's_order": {"agree": 0, "disagree": 0, "too_close_to_tell": 1}, "mean_difference": -0.01, "mean_absolute_difference_as_percent_of_the_mean_size": null, "mean_absolute_difference_in_changes_between_members_as_percent_of_their_mean_size": null}}}, {"quantity": "the change that the defect makes in an atom's N 1s binding energy, in eV, with the defect in charge −1", "methods_and_checks": [{"for": ["0%: a dangling bond on Si, backed by three N (built at H166), 5.2 Å into the amorphous Si₃N₄ from interface 2: N252, 1.9 Å from the defect's centre, with bonds to three Si"], "about": "XPS binding energies by ΔSCF in VASP 6.6.1, with plane waves to 420 eV and PAW potentials, in the screened hybrid HSE06, the meta-GGA r²SCAN and the GGA PBEsol, each self-consistent. A binding energy is the total energy with one core electron taken from one atom, less the ground state's, with the atoms held. The valence electrons relax about the hole. The hole is spherical and has no spin, and the other core electrons are frozen, so there are no multiplets, spin–orbit splittings, satellites or widths. The structures were relaxed beforehand in our DFT code's HSE06. The runs have the one k-point (¼, ¼, ¼). The electron leaves the cell, and the hole's periodic images are removed by this study's own solution of Komsa and Pasquarello's model, with the layers' calculated optical permittivities. That leaves a lone hole at its nearest interface, with the thick layer on each side going on for ever, and with any layer of under 8.5 Å between them as it is. No layer has free carriers. The defect has the lowest form that a search found near its site, from starts that were built by rule or proposed by learned potentials. It's named as it was built, and its bonds show what it became. Only a few of the added and near atoms have a hole. Most near ones were picked for a bond to an added atom or for the largest change of their potential in our DFT code, so they aren't typical. Each charge has the spin that a search for lower electronic states found in our DFT code, and keeps it with the hole. Of the charges that stayed at the defect, those given are up to three that HSE06 has lowest as the Fermi level crosses the gap of GaN, with the one at its top, and the neutral one of a bare O vacancy. None under −4 was tried, and those over +4 only for some impurities and added protons. The defect's own images are removed by that model too, with static permittivities, and its cell is lined up with the clean stack at the far atoms. Each binding energy is calculated as a difference from the same line in a gas, and put on an absolute scale by the measured N 1s at 405.56 eV in NH₃ (as given in Huang, J. Chem. Theory Comput., 20, 7990, 2024). A shift uses no measured value. The valence edge of GaN is its bulk's, at the layer's middle in the clean stack, in each functional's own bands, and a crystal's includes spin–orbit coupling. Its distance from this cell's last filled level is our DFT code's, with r²SCAN's for PBEsol. A measurement from the Fermi level is higher by that level's height over the edge. Against measurements, this study's HSE06 values (r²SCAN's at metals) were off on average by 0.32 eV (28.4%) in 55 shifts of atoms at interfaces or defects (with the right sign in 50 of the 51 of 0.3 eV or more), 0.33 eV (12.1%) in 16 shifts between layers (with the right sign in 16 of the 16 of 0.3 eV or more) and 0.42 eV (42% of a typical shift of 1 eV) in 38 lines counted from another element's or from a metal's Fermi level. Our marks are 25% with nine right signs in ten for each of the first two groups, and 0.5 eV for the third. By those, the first misses. Without GeO₂'s values, whose miss led us to change Ge's PAW file, the first group was 0.29 eV (26.6%) off, and the first misses. 49 more measured values have no calculated one. A measured peak's assignment to a bonding is itself often inferred, and some were measured on another shell, as Ga's and Ge's 3d. As a test of the frozen core, HSE06's shifts between gas molecules were set against all-electron ΔSCF in PySCF: N 1s was, on average over 5 shifts, 0.07 eV (2%) off. Each value is one atom's, in one small model, and atoms of one bonding differ by a few tenths of an eV in a glass. The core is frozen but for the hole."}, {"for": ["25%: a dangling bond on Si, backed by three N (built at H166), 5.2 Å into the amorphous Si₃N₄ from interface 2: N252, 1.9 Å from the defect's centre, with bonds to three Si"], "about": "XPS binding energies by ΔSCF in VASP 6.6.1, with plane waves to 420 eV and PAW potentials, in the screened hybrid HSE06, the meta-GGA r²SCAN and the GGA PBEsol, each self-consistent. A binding energy is the total energy with one core electron taken from one atom, less the ground state's, with the atoms held. The valence electrons relax about the hole. The hole is spherical and has no spin, and the other core electrons are frozen, so there are no multiplets, spin–orbit splittings, satellites or widths. The structures were relaxed beforehand in our DFT code's HSE06. The runs have the one k-point (¼, ¼, ¼). The electron leaves the cell, and the hole's periodic images are removed by this study's own solution of Komsa and Pasquarello's model, with the layers' calculated optical permittivities. That leaves a lone hole at its nearest interface, with the thick layer on each side going on for ever, and with any layer of under 8.5 Å between them as it is. No layer has free carriers. The defect has the lowest form that a search found near its site, from starts that were built by rule or proposed by learned potentials. It's named as it was built, and its bonds show what it became. Only a few of the added and near atoms have a hole. Most near ones were picked for a bond to an added atom or for the largest change of their potential in our DFT code, so they aren't typical. Each charge has the spin that a search for lower electronic states found in our DFT code, and keeps it with the hole. Of the charges that stayed at the defect, those given are up to three that HSE06 has lowest as the Fermi level crosses the gap of Al₀.₂₅Ga₀.₇₅N, with the one at its top, and the neutral one of a bare O vacancy. None under −4 was tried, and those over +4 only for some impurities and added protons. The defect's own images are removed by that model too, with static permittivities, and its cell is lined up with the clean stack at the far atoms. Each binding energy is calculated as a difference from the same line in a gas, and put on an absolute scale by the measured N 1s at 405.56 eV in NH₃ (as given in Huang, J. Chem. Theory Comput., 20, 7990, 2024). A shift uses no measured value. The valence edge of Al₀.₂₅Ga₀.₇₅N is its bulk's, at the layer's middle in the clean stack, in each functional's own bands, and a crystal's includes spin–orbit coupling. Its distance from this cell's last filled level is our DFT code's, with r²SCAN's for PBEsol. A measurement from the Fermi level is higher by that level's height over the edge. Against measurements, this study's HSE06 values (r²SCAN's at metals) were off on average by 0.32 eV (28.4%) in 55 shifts of atoms at interfaces or defects (with the right sign in 50 of the 51 of 0.3 eV or more), 0.33 eV (12.1%) in 16 shifts between layers (with the right sign in 16 of the 16 of 0.3 eV or more) and 0.42 eV (42% of a typical shift of 1 eV) in 38 lines counted from another element's or from a metal's Fermi level. Our marks are 25% with nine right signs in ten for each of the first two groups, and 0.5 eV for the third. By those, the first misses. Without GeO₂'s values, whose miss led us to change Ge's PAW file, the first group was 0.29 eV (26.6%) off, and the first misses. 49 more measured values have no calculated one. A measured peak's assignment to a bonding is itself often inferred, and some were measured on another shell, as Ga's and Ge's 3d. As a test of the frozen core, HSE06's shifts between gas molecules were set against all-electron ΔSCF in PySCF: N 1s was, on average over 5 shifts, 0.07 eV (2%) off. Each value is one atom's, in one small model, and atoms of one bonding differ by a few tenths of an eV in a glass. The core is frozen but for the hole."}], "members": [{"member": "0%: a dangling bond on Si, backed by three N (built at H166), 5.2 Å into the amorphous Si₃N₄ from interface 2: N252, 1.9 Å from the defect's centre, with bonds to three Si", "HSE06": -1.37, "r²SCAN": -1.35, "PBEsol": -1.25}, {"member": "25%: a dangling bond on Si, backed by three N (built at H166), 5.2 Å into the amorphous Si₃N₄ from interface 2: N252, 1.9 Å from the defect's centre, with bonds to three Si", "HSE06": -1.37, "r²SCAN": -1.36, "PBEsol": -1.25}], "agreement": {"margin": 0.1, "all methods": {"on_each_member's_sign": {"agree": 2, "disagree": 0}, "on_each_pair's_order": {"agree": 0, "disagree": 0, "too_close_to_tell": 1}}, "r²SCAN against HSE06": {"on_each_member's_sign": {"agree": 2, "disagree": 0}, "on_each_pair's_order": {"agree": 0, "disagree": 0, "too_close_to_tell": 1}, "mean_difference": 0.015, "mean_absolute_difference_as_percent_of_the_mean_size": 1.1, "mean_absolute_difference_in_changes_between_members_as_percent_of_their_mean_size": null}, "PBEsol against HSE06": {"on_each_member's_sign": {"agree": 2, "disagree": 0}, "on_each_pair's_order": {"agree": 0, "disagree": 0, "too_close_to_tell": 1}, "mean_difference": 0.12, "mean_absolute_difference_as_percent_of_the_mean_size": 8.8, "mean_absolute_difference_in_changes_between_members_as_percent_of_their_mean_size": null}}}, {"quantity": "the change that the defect makes in an atom's Si 2p binding energy, in eV, with the defect in charge −1", "methods_and_checks": [{"for": ["0%: a dangling bond on Si, backed by three N (built at H166), 5.2 Å into the amorphous Si₃N₄ from interface 2: Si165, 0.0 Å from the defect's centre, with bonds to three N"], "about": "XPS binding energies by ΔSCF in VASP 6.6.1, with plane waves to 420 eV and PAW potentials, in the screened hybrid HSE06, the meta-GGA r²SCAN and the GGA PBEsol, each self-consistent. A binding energy is the total energy with one core electron taken from one atom, less the ground state's, with the atoms held. The valence electrons relax about the hole. The hole is spherical and has no spin, and the other core electrons are frozen, so there are no multiplets, spin–orbit splittings, satellites or widths. The structures were relaxed beforehand in our DFT code's HSE06. The runs have the one k-point (¼, ¼, ¼). The electron leaves the cell, and the hole's periodic images are removed by this study's own solution of Komsa and Pasquarello's model, with the layers' calculated optical permittivities. That leaves a lone hole at its nearest interface, with the thick layer on each side going on for ever, and with any layer of under 8.5 Å between them as it is. No layer has free carriers. The defect has the lowest form that a search found near its site, from starts that were built by rule or proposed by learned potentials. It's named as it was built, and its bonds show what it became. Only a few of the added and near atoms have a hole. Most near ones were picked for a bond to an added atom or for the largest change of their potential in our DFT code, so they aren't typical. Each charge has the spin that a search for lower electronic states found in our DFT code, and keeps it with the hole. Of the charges that stayed at the defect, those given are up to three that HSE06 has lowest as the Fermi level crosses the gap of GaN, with the one at its top, and the neutral one of a bare O vacancy. None under −4 was tried, and those over +4 only for some impurities and added protons. The defect's own images are removed by that model too, with static permittivities, and its cell is lined up with the clean stack at the far atoms. Each binding energy is calculated as a difference from the same line in a gas, and put on an absolute scale by the measured Si 2p at 107.3 eV in SiH₄ (as given in Ozaki, arXiv:1607.05544, 2016). A shift uses no measured value. The valence edge of GaN is its bulk's, at the layer's middle in the clean stack, in each functional's own bands, and a crystal's includes spin–orbit coupling. Its distance from this cell's last filled level is our DFT code's, with r²SCAN's for PBEsol. A measurement from the Fermi level is higher by that level's height over the edge. Against measurements, this study's HSE06 values (r²SCAN's at metals) were off on average by 0.32 eV (28.4%) in 55 shifts of atoms at interfaces or defects (with the right sign in 50 of the 51 of 0.3 eV or more), 0.33 eV (12.1%) in 16 shifts between layers (with the right sign in 16 of the 16 of 0.3 eV or more) and 0.42 eV (42% of a typical shift of 1 eV) in 38 lines counted from another element's or from a metal's Fermi level. Our marks are 25% with nine right signs in ten for each of the first two groups, and 0.5 eV for the third. By those, the first misses. Without GeO₂'s values, whose miss led us to change Ge's PAW file, the first group was 0.29 eV (26.6%) off, and the first misses. 49 more measured values have no calculated one. A measured peak's assignment to a bonding is itself often inferred, and some were measured on another shell, as Ga's and Ge's 3d. Of the shifts in the first two groups, Si's 36 were 0.20 eV (10.8%) off. As a test of the frozen core, HSE06's shifts between gas molecules were set against all-electron ΔSCF in PySCF: Si 2p was, on average over 5 shifts, 0.26 eV (12%) too large. Each value is one atom's, in one small model, and atoms of one bonding differ by a few tenths of an eV in a glass. The core is frozen but for the hole."}, {"for": ["25%: a dangling bond on Si, backed by three N (built at H166), 5.2 Å into the amorphous Si₃N₄ from interface 2: Si165, 0.0 Å from the defect's centre, with bonds to three N"], "about": "XPS binding energies by ΔSCF in VASP 6.6.1, with plane waves to 420 eV and PAW potentials, in the screened hybrid HSE06, the meta-GGA r²SCAN and the GGA PBEsol, each self-consistent. A binding energy is the total energy with one core electron taken from one atom, less the ground state's, with the atoms held. The valence electrons relax about the hole. The hole is spherical and has no spin, and the other core electrons are frozen, so there are no multiplets, spin–orbit splittings, satellites or widths. The structures were relaxed beforehand in our DFT code's HSE06. The runs have the one k-point (¼, ¼, ¼). The electron leaves the cell, and the hole's periodic images are removed by this study's own solution of Komsa and Pasquarello's model, with the layers' calculated optical permittivities. That leaves a lone hole at its nearest interface, with the thick layer on each side going on for ever, and with any layer of under 8.5 Å between them as it is. No layer has free carriers. The defect has the lowest form that a search found near its site, from starts that were built by rule or proposed by learned potentials. It's named as it was built, and its bonds show what it became. Only a few of the added and near atoms have a hole. Most near ones were picked for a bond to an added atom or for the largest change of their potential in our DFT code, so they aren't typical. Each charge has the spin that a search for lower electronic states found in our DFT code, and keeps it with the hole. Of the charges that stayed at the defect, those given are up to three that HSE06 has lowest as the Fermi level crosses the gap of Al₀.₂₅Ga₀.₇₅N, with the one at its top, and the neutral one of a bare O vacancy. None under −4 was tried, and those over +4 only for some impurities and added protons. The defect's own images are removed by that model too, with static permittivities, and its cell is lined up with the clean stack at the far atoms. Each binding energy is calculated as a difference from the same line in a gas, and put on an absolute scale by the measured Si 2p at 107.3 eV in SiH₄ (as given in Ozaki, arXiv:1607.05544, 2016). A shift uses no measured value. The valence edge of Al₀.₂₅Ga₀.₇₅N is its bulk's, at the layer's middle in the clean stack, in each functional's own bands, and a crystal's includes spin–orbit coupling. Its distance from this cell's last filled level is our DFT code's, with r²SCAN's for PBEsol. A measurement from the Fermi level is higher by that level's height over the edge. Against measurements, this study's HSE06 values (r²SCAN's at metals) were off on average by 0.32 eV (28.4%) in 55 shifts of atoms at interfaces or defects (with the right sign in 50 of the 51 of 0.3 eV or more), 0.33 eV (12.1%) in 16 shifts between layers (with the right sign in 16 of the 16 of 0.3 eV or more) and 0.42 eV (42% of a typical shift of 1 eV) in 38 lines counted from another element's or from a metal's Fermi level. Our marks are 25% with nine right signs in ten for each of the first two groups, and 0.5 eV for the third. By those, the first misses. Without GeO₂'s values, whose miss led us to change Ge's PAW file, the first group was 0.29 eV (26.6%) off, and the first misses. 49 more measured values have no calculated one. A measured peak's assignment to a bonding is itself often inferred, and some were measured on another shell, as Ga's and Ge's 3d. Of the shifts in the first two groups, Si's 36 were 0.20 eV (10.8%) off. As a test of the frozen core, HSE06's shifts between gas molecules were set against all-electron ΔSCF in PySCF: Si 2p was, on average over 5 shifts, 0.26 eV (12%) too large. Each value is one atom's, in one small model, and atoms of one bonding differ by a few tenths of an eV in a glass. The core is frozen but for the hole."}], "members": [{"member": "0%: a dangling bond on Si, backed by three N (built at H166), 5.2 Å into the amorphous Si₃N₄ from interface 2: Si165, 0.0 Å from the defect's centre, with bonds to three N", "HSE06": -1.85, "r²SCAN": -1.85, "PBEsol": -1.62}, {"member": "25%: a dangling bond on Si, backed by three N (built at H166), 5.2 Å into the amorphous Si₃N₄ from interface 2: Si165, 0.0 Å from the defect's centre, with bonds to three N", "HSE06": -1.85, "r²SCAN": -1.85, "PBEsol": -1.63}], "agreement": {"margin": 0.1, "all methods": {"on_each_member's_sign": {"agree": 2, "disagree": 0}, "on_each_pair's_order": {"agree": 0, "disagree": 0, "too_close_to_tell": 1}}, "r²SCAN against HSE06": {"on_each_member's_sign": {"agree": 2, "disagree": 0}, "on_each_pair's_order": {"agree": 0, "disagree": 0, "too_close_to_tell": 1}, "mean_difference": 0.0, "mean_absolute_difference_as_percent_of_the_mean_size": 0.0, "mean_absolute_difference_in_changes_between_members_as_percent_of_their_mean_size": null}, "PBEsol against HSE06": {"on_each_member's_sign": {"agree": 2, "disagree": 0}, "on_each_pair's_order": {"agree": 0, "disagree": 0, "too_close_to_tell": 1}, "mean_difference": 0.225, "mean_absolute_difference_as_percent_of_the_mean_size": 12.2, "mean_absolute_difference_in_changes_between_members_as_percent_of_their_mean_size": null}}}]}